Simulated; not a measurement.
{"formula": "SrCrO4", "space_group": "I4_1/a", "property": "point defect", "of": {"defect": "La on Sr's site"}, "method": {"name": "HSE06 supercell at one k-point, with the atoms held where r²SCAN left them after a search in PBEsol, and corrected for its size", "program": "VASP 6.6.1, with our DFT code for the band gap and the permittivities, and pydefect 0.10.1 for the correction"}, "notes": ["Charges from +1 to −1 were calculated, in a supercell of 60 atoms whose images lie 10.3 Å apart. There, at one mean-value k-point, away from Γ, VASP relaxed nine defect structures with PBEsol, and then, with r²SCAN, the best at each charge that the defect held. A relaxation stops, often at its first step in the second functional, once it is predicted to gain under 4 meV more in the first or 8 meV in the second, and that gain is counted. One that runs out of steps may have up to 50 meV left. The size correction (after Kumagai and Oba) uses a static permittivity of 8.1 to 12.0 by axis.", "Only the nearest neighbours are listed, so longer bonds may be left out.", "In such a compound of Cr, HSE06's gap may be too wide as well as too narrow, and the levels' depths err with it.", "The remaining notes are on the crystal's structure and ground state.", "In a chromate or an alkali metal's vanadate, the gap in r²SCAN can be too wide, as four were by 15 to 23% in our tests."], "caution": "Some of these results are doubtful; see the notes after them.", "values": {"host_band_gap_eV": 3.85, "stable_charges": [1, 0], "further_charges_may_be_stable": true, "transition_levels": [{"charges": "+1/0", "above_valence_band_eV": 2.92, "below_conduction_band_eV": 0.93}]}, "structure": {"origin_choice": 2, "cell": {"a": 5.189, "c": 12.325}, "sites": [["Sr", "4a", 0, 0.25, 0.125], ["Cr", "4b", 0, 0.25, 0.625], ["O", "16f", 0.1067, 0.0101, 0.6995]], "relaxed_in": "r²SCAN", "starting_structure": "a calculated one from the Open Quantum Materials Database"}, "ground_state": {"method": "r²SCAN", "program": "our DFT code", "energy_above_hull_meV_per_atom": 14, "magnetic_order": "none"}, "notes_on_the_results": {"notes": ["VASP then ran HSE06 on two of the defect's structures and on the perfect cell, with the atoms held. Those are the states that were stable in r²SCAN or might become so, with any other spin that lay lowest in PBEsol but that neither of the two could hold, and the hybrid hasn't tested any other charge. The valence-band top is the perfect cell's highest level, moved by r²SCAN's step from its k-point to the true top, and the gap of 3.8 eV is HSE06's by our DFT code.", "As the Fermi level rises through the gap, the defect's charge goes from +1 to 0. (+1/0) lies 2.92 eV above the valence-band top and 0.93 eV below the conduction-band bottom. No negative state was found to be stable in the gap (but no starting structure put a second electron into the first one's distortion).", "Counting from the valence-band top, the study from r²SCAN's energies, in the same gap, has (+1/0) at 2.79 eV. That study's energy at a charge of 0 isn't plain r²SCAN's, whose self-interaction tends to spread a carrier. The trapped electron's energy is taken from its orbital, as calculated in the same structure without that carrier.", "At a charge of +1, it has 8 O at 2.52 Å, where Sr had 8 O at 2.61 Å. At a charge of 0, with one unpaired electron and 93% of the atoms' spin on one Cr, it has 8 O at 2.36 to 2.60 Å, where Sr had 8 O at 2.61 Å.", "With self-interaction taken out, the study in r²SCAN traps an electron 1.06 eV from the conduction-band bottom, at a charge of 0. Methods can differ by half an eV or more on such a carrier, even on one structure.", "Where La has a partly filled d or f shell, its levels are less sure, since its structures and spins come from semilocal functionals, and a hybrid too can misplace such a shell. At a charge of −1 the extra electrons spread widely from each of the search's usual starting structures that settled in PBEsol, whose conduction band lies too low. So three distorted starting structures were relaxed again at a k-point where that band lies 0.12 eV higher. None gave a settled structure with those electrons localised in the gap. A DX centre isn't ruled out.", "The remaining notes are on the crystal's structure and ground state.", "The crystal lies 14 meV per atom above another structure of this formula, a measured one (COD 9014695) in space group P2_1/c."], "on_the_method": {"known_error": "Twenty donors' levels were 0.13 eV from measured ones on average, but the eight deeper than 0.1 eV were 0.3 off and the worst 1.2."}}, "run_times": {"this_property": ["Our DFT code, r²SCAN single point (12 atoms, 75 k-points): 6 s on 4 vCPUs (Intel Xeon 6975P-C).", "Our DFT code, HSE06 single point with band energies (12 atoms, 75 k-points, bands at 2 k-points): 30 s on 16 vCPUs (Intel Xeon).", "Our DFT code, r²SCAN single point with band energies (12 atoms, 128 k-points, bands at 4 k-points): 11 s on 4 vCPUs (Intel Xeon).", "Our DFT code, r²SCAN DFPT Γ-point phonons, permittivity and Born charges with their ground state (12 atoms, 128 k-points, further k-points of its own for the field's response): 23 s on 16 vCPUs (AMD EPYC).", "pydefect, finite-size charge corrections, 14 runs: 2 to 3 s each on 4 vCPUs, summing to 31 s.", "Its runs, timed or not, include those on the perfect crystal, and the semilocal search for the defect's structures."]}}